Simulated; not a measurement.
{"formula": "YS", "space_group": "Fm-3m", "property": "sound speeds, the Debye temperature, and rough estimates of the thermal conductivity", "method": {"name": "Christoffel's equation for sound, starting from the crystal as relaxed in vdW-DF2", "program": "VASP 6.6.1", "run_in": "vdW-DF2", "by_quantity": ["Debye temperature, longitudinal speed of sound, transverse speed of sound: vdW-DF2, from the elastic constants"], "in_general": "The elastic constants, from strained cells in the ground state's own method, give the speeds and the Debye temperature. Cahill's model gives the conductivity of a glass, and Slack's formula a rough one for the crystal, with no scattering calculated and the anharmonicity guessed from Poisson's ratio. In our test on 51 measured crystals, with r²SCAN's elastic constants, Slack's was typically off by a factor of 2.6, either way. The ground state's own program gives the stresses. Our own scripts fit the elastic constants to them, and apply the published formulas."}, "structure": {"cell": {"a": 5.659}, "sites": [["Y", "4a", 0, 0, 0], ["S", "4b", 0.5, 0.5, 0.5]], "relaxed_in": "vdW-DF2", "starting_structure": "a measured one from the Crystallography Open Database"}, "values": {"longitudinal_sound_speed_of_a_polycrystal_in_km/s": 5.45, "shear_sound_speed_of_a_polycrystal_in_km/s": 2.88, "Debye_mean_of_the_sound_speeds_in_km/s": 3.04, "highest_sound_speed_in_any_direction_in_km/s": 6.62, "lowest_sound_speed_in_any_direction_in_km/s": 2.1, "acoustic_impedance_of_a_polycrystal_in_MRayl": 24.2, "Debye_temperature_from_the_elastic_constants_in_K": 320, "least_lattice_thermal_conductivity_at_300_K_by_Cahill's_model_in_W/(m_K)": 0.71, "lattice_thermal_conductivity_at_300_K_by_Slack's_formula_in_W/(m_K)": null}, "notes_on_the_results": {"notes": ["Sound, from the elastic constants by VASP's vdW-DF2: in a polycrystal 5.45 km/s lengthwise and 2.88 in shear, from a bulk modulus of 82.6 GPa, a shear modulus of 36.7 GPa and a density of 4.43 g/cm³. Its acoustic impedance is 24.2 MRayl.", "The three waves' speeds in km/s are 6.62, 2.10 and 2.10 along a. Over all directions they range from 2.10 to 6.62.", "Debye temperature: 320 K, from a mean speed of 3.04 km/s, which is over the single crystal's directions and weights the slowest waves most.", "Cahill's model gives 0.71 W/(m K) at 300 K for the conductivity that its lattice would have as a glass, which is roughly the least that it could have.", "In vdW-DF2 it is a metal, whose electrons carry and scatter heat, so Slack's estimate is left out."]}, "run_times": {"this_calculation": ["The learned potential PET-OMat, finite-difference Hessian to precondition DFT's relaxation, 2 runs (2 atoms): 1 s each on 4 vCPUs (AMD EPYC).", "VASP, vdW-DF2 relaxation in a fixed cell for the elastic constants, 2 runs (2 atoms, 20×20×20 k-mesh, 1 step): 1.8 min each on 16 vCPUs (AMD EPYC).", "Together these used 57 vCPU-minutes."]}}